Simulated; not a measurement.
{"material": "amorphous SiO₂/largely crystalline HfO₂ with an oxide layer of 50% Li and 50% Sc", "family": "dipole layers between amorphous silica and largely crystalline hafnia", "design": {"dopant": "Sc", "codopant": "Li", "share": 50}, "added_cations_1e14_per_cm2": {"Li": 3.63, "Sc": 3.63}, "method": "Learned potentials made this structure. NEP89 quenched the two films, and PET-MAD relaxed them, and then, with every mass set to 25 u, melted the middle of the stack at 5000 K, held it at 3200 K for 4.5 ps, cooled it to 1400 K in 9 ps and then to 100 K, and relaxed it. r²SCAN at 500 eV (PAW, Γ point, dipole correction) then relaxed it for up to 12 steps, towards 0.12 eV/Å. Atoms tagged 0 stayed where the potentials put them, and those tagged 2 moved as one body. The undoped stacks' and crystalline oxides' values were calculated beforehand in the DFT code, with the same PAW files. A threshold shift is the vacuum step of a blank, which is the same stack with a layer of HfO₂, less this stack's.", "check_against_measurements": "This method missed its check: for six elements, differences between mean shifts were 0.32 V off, where 0.25 was allowed and predicting no change gives 0.44. That supports a large change's direction, and not its size. The other quantities are unchecked. No measured shift was compared for Li. Measured with Sc alone, in other stacks: −0.05 V for a whole film of its oxide, with fixed charge taken out (Adachi et al., ECS Transactions 11(4), 157, 2007).", "limits": "There is no silicon channel, gate metal or fixed charge, and the layer was put at the interface by hand. The potentials have no explicit long-range electrostatics. PET-MAD's energies favour large dipoles more than r²SCAN's do, so it probably exaggerates differences between layers. The slab's free faces can set its gap. The melt's height is fixed by an assumed volume for each oxide, which the added thickness mostly repeats.", "note": "This is one small glass. Its step scatters from glass to glass by 0.6 to 1.2 V, depending on the layer, so only the mean of many is a prediction. A state's shares are as the DFT code divides it among the atoms, and another division would give other shares.", "zero_of_the_shifts": "The blank only adds HfO₂ to HfO₂, which should shift nothing, yet its vacuum step lies 0.26 ± 0.05 V from that of the stack with no layer, for an unknown cause. So the zero of these shifts is unsure by about that much, and those from the blank were mostly more negative than the measured ones.", "threshold_shift_of_all_cells_V": {"mean": -0.654, "standard_error": 0.082, "cells": 128, "mean_from_the_stack_with_no_layer": -0.389}, "r2SCAN": {"vacuum_step_hafnia_less_silica_eV": -0.665, "slab_gap_eV": 4.152, "highest_filled_state_shares": {"O": 0.94, "Si": 0.01, "Hf": 0.02, "Sc": 0.02, "Li": 0.0}, "lowest_empty_state_shares": {"O": 0.4, "Si": 0.0, "Hf": 0.6, "Sc": 0.0, "Li": 0.0}, "threshold_shift_V": -1.03, "largest_force_left_eV_per_angstrom": 0.02, "dopants": {"Li": {"effective_coordination_number": 3.21, "oxygen_bond_angstrom": 2.008, "share_of_its_oxygens_on_Si": 0.57, "share_of_its_oxygens_on_Hf": 0.5}, "Sc": {"effective_coordination_number": 4.62, "oxygen_bond_angstrom": 2.046, "share_of_its_oxygens_on_Si": 0.44, "share_of_its_oxygens_on_Hf": 0.56}}, "Si_O_Si_bridges": 43, "oxygens_on_one_Si": 10, "O_O_bonds": 0}, "structure_from_the_learned_potentials": {"cell_angstrom": [10.5, 10.5, 28.0], "elements": "O O O O O Si Si O O O O O O O Si O O Si O O O Si Si Si Si O O Si O O O Si O Si O O O O O O O Si O O O Si O Si O O Si Si O O Si O Si O O Si Si O O O Si O Si O O Si O Si O O O O Hf Hf O Hf Hf O O O O O O O O Hf O O Hf Hf O Hf O Hf Hf O O O Hf O Hf Hf O Hf O Hf O O O O Hf O Hf Hf O Hf O Hf O Hf O O O O O O O O O O O O O O O Hf Hf Hf O O O Sc O Sc O Li Li Sc O Li Li O Sc O O O", "tags": "0001000011000001111000010111010011111001001001101011111011010011100111102112122122111112222121222111112112221121221212221112111222121122212121121111111111111111", "positions_angstrom": [[8.595, 2.858, 5.188], [7.49, 2.323, 7.498], [4.572, 2.184, 7.783], [5.343, 8.68, 12.606], [8.938, 7.068, 8.44], [7.246, 3.088, 6.089], [4.482, 1.883, 6.194], [7.182, 4.684, 6.372], [8.077, 2.478, 12.18], [2.639, 1.414, 9.062], [0.291, 10.341, 7.853], [3.583, 8.041, 5.736], [9.866, 8.601, 6.146], [5.073, 6.066, 6.3], [10.054, 2.414, 5.79], [9.595, 4.769, 12.037], [3.523, 7.296, 11.006], [3.793, 2.632, 9.17], [3.465, 4.24, 9.482], [5.875, 2.416, 5.509], [7.478, 7.368, 6.338], [3.532, 6.531, 6.34], [8.811, 2.454, 8.42], [4.168, 1.054, 11.461], [6.568, 6.095, 6.875], [8.921, 3.552, 9.705], [1.686, 9.668, 10.044], [8.045, 1.522, 13.536], [2.935, 6.519, 7.861], [0.889, 7.607, 11.452], [10.207, 0.818, 5.452], [3.209, 9.513, 6.324], [5.336, 6.083, 12.264], [5.884, 5.429, 13.659], [0.482, 9.938, 12.461], [0.064, 1.176, 17.04], [8.95, 1.114, 9.305], [2.65, 5.409, 5.527], [6.499, 6.269, 8.496], [4.685, 2.264, 10.484], [4.184, 0.282, 5.948], [2.167, 3.931, 6.068], [1.395, 5.833, 9.927], [8.343, 9.506, 7.965], [10.048, 2.59, 7.4], [7.443, 6.979, 9.574], [7.228, 2.119, 14.754], [9.527, 10.202, 8.862], [8.214, 6.226, 10.75], [0.786, 3.398, 5.364], [5.095, 7.498, 11.53], [0.606, 9.135, 11.072], [9.725, 9.297, 10.195], [4.102, 10.266, 10.412], [2.093, 6.535, 11.346], [2.064, 4.099, 7.702], [2.927, 10.299, 9.268], [2.829, 1.489, 12.242], [1.741, 9.798, 5.728], [8.575, 6.048, 12.388], [8.673, 8.107, 7.17], [3.147, 9.31, 7.926], [8.95, 7.502, 12.948], [5.235, 0.778, 12.645], [5.807, 9.989, 13.448], [3.262, 2.797, 5.663], [2.335, 5.307, 8.773], [6.26, 7.81, 10.37], [7.459, 10.369, 13.31], [9.285, 3.249, 11.368], [7.491, 5.359, 13.354], [0.245, 10.005, 6.262], [3.962, 2.728, 22.745], [0.356, 2.998, 19.264], [1.965, 0.227, 15.17], [1.52, 2.727, 22.806], [6.694, 1.046, 18.732], [2.67, 4.477, 22.38], [9.17, 7.976, 20.791], [1.706, 8.739, 15.377], [0.081, 6.226, 21.281], [9.211, 9.732, 22.742], [0.953, 7.979, 17.15], [0.766, 4.344, 17.138], [6.37, 6.258, 19.21], [10.064, 9.215, 15.45], [3.817, 2.197, 15.34], [9.21, 2.731, 22.744], [6.769, 2.729, 22.798], [2.669, 0.977, 22.379], [6.45, 0.979, 20.98], [1.618, 7.382, 14.065], [7.916, 4.478, 22.373], [10.067, 6.172, 17.249], [1.52, 9.725, 22.804], [0.083, 2.728, 21.275], [9.172, 0.985, 20.788], [1.908, 4.309, 18.769], [9.927, 9.772, 17.467], [5.658, 2.766, 19.256], [8.72, 7.705, 17.567], [5.253, 4.004, 14.0], [2.669, 7.976, 22.381], [2.958, 5.308, 15.548], [4.342, 6.225, 16.523], [5.331, 6.229, 21.271], [6.446, 4.479, 20.982], [7.916, 7.978, 22.373], [2.677, 2.661, 17.956], [2.025, 2.052, 16.044], [3.922, 0.979, 20.794], [5.614, 4.526, 17.033], [6.77, 6.229, 22.797], [3.963, 9.731, 22.751], [7.153, 8.098, 18.802], [3.921, 7.983, 20.794], [2.056, 7.995, 18.874], [7.919, 0.979, 22.371], [1.198, 0.978, 20.99], [0.085, 9.726, 21.275], [0.6, 6.225, 19.128], [6.831, 4.356, 18.602], [5.425, 9.815, 14.982], [5.332, 2.728, 21.272], [3.111, 6.214, 18.301], [5.561, 0.957, 17.142], [8.616, 4.887, 17.741], [1.196, 4.479, 20.994], [1.522, 6.226, 22.812], [3.965, 6.229, 22.748], [3.142, 9.568, 18.227], [6.77, 9.73, 22.799], [5.683, 6.424, 14.935], [3.525, 8.105, 16.084], [9.167, 4.485, 20.789], [3.918, 4.483, 20.791], [9.211, 6.228, 22.753], [8.132, 10.084, 18.279], [1.198, 7.973, 20.992], [4.77, 9.572, 16.934], [5.331, 9.73, 21.276], [1.398, 5.349, 14.359], [1.328, 3.111, 14.443], [6.447, 7.98, 20.982], [9.562, 1.056, 13.847], [5.606, 2.809, 15.671], [5.752, 9.649, 19.14], [9.375, 9.392, 13.626], [7.88, 2.515, 18.113], [3.689, 2.951, 13.548], [2.801, 0.958, 19.149], [0.966, 1.51, 13.003], [5.933, 7.933, 17.19], [7.095, 7.323, 15.753], [9.88, 5.621, 9.853], [0.472, 9.473, 19.155], [9.762, 2.946, 17.68], [0.144, 2.443, 11.507], [2.099, 5.381, 12.436], [10.226, 5.889, 15.31]]}, "structure_after_r2SCAN": {"cell_angstrom": [10.5, 10.5, 28.0], "elements": "O O O O O Si Si O O O O O O O Si O O Si O O O Si Si Si Si O O Si O O O Si O Si O O O O O O O Si O O O Si O Si O O Si Si O O Si O Si O O Si Si O O O Si O Si O O Si O Si O O O O Hf Hf O Hf Hf O O O O O O O O Hf O O Hf Hf O Hf O Hf Hf O O O Hf O Hf Hf O Hf O Hf O O O O Hf O Hf Hf O Hf O Hf O Hf O O O O O O O O O O O O O O O Hf Hf Hf O O O Sc O Sc O Li Li Sc O Li Li O Sc O O O", "tags": "0001000011000001111000010111010011111001001001101011111011010011100111102112122122111112222121222111112112221121221212221112111222121122212121121111111111111111", "positions_angstrom": [[8.595, 2.858, 5.188], [7.49, 2.323, 7.498], [4.572, 2.184, 7.783], [5.374, 8.706, 12.487], [8.938, 7.068, 8.44], [7.246, 3.088, 6.089], [4.482, 1.883, 6.194], [7.182, 4.684, 6.372], [8.174, 2.491, 12.044], [2.65, 1.44, 9.059], [0.291, 10.341, 7.853], [3.583, 8.041, 5.736], [9.866, 8.601, 6.146], [5.073, 6.066, 6.3], [10.054, 2.414, 5.79], [9.73, 4.78, 11.917], [3.587, 7.292, 10.935], [3.805, 2.663, 9.155], [3.484, 4.263, 9.466], [5.875, 2.416, 5.509], [7.478, 7.368, 6.338], [3.532, 6.531, 6.34], [8.811, 2.454, 8.42], [4.277, 1.073, 11.356], [6.568, 6.095, 6.875], [8.978, 3.578, 9.646], [1.762, 9.664, 10.014], [8.155, 1.522, 13.378], [2.935, 6.519, 7.861], [0.941, 7.582, 11.39], [10.207, 0.818, 5.452], [3.209, 9.513, 6.324], [5.509, 6.092, 12.072], [6.014, 5.414, 13.471], [0.617, 9.903, 12.405], [0.267, 1.202, 16.762], [8.94, 1.111, 9.302], [2.65, 5.409, 5.527], [6.499, 6.269, 8.496], [4.769, 2.306, 10.412], [4.184, 0.282, 5.948], [2.167, 3.931, 6.068], [1.393, 5.836, 9.903], [8.343, 9.506, 7.965], [10.048, 2.59, 7.4], [7.488, 6.975, 9.539], [7.365, 2.114, 14.608], [9.527, 10.202, 8.862], [8.236, 6.189, 10.698], [0.786, 3.398, 5.364], [5.172, 7.52, 11.412], [0.686, 9.109, 11.015], [9.781, 9.299, 10.184], [4.208, 10.291, 10.306], [2.166, 6.53, 11.317], [2.064, 4.099, 7.702], [2.975, 10.328, 9.238], [2.932, 1.485, 12.112], [1.741, 9.798, 5.728], [8.681, 6.025, 12.304], [8.673, 8.107, 7.17], [3.147, 9.31, 7.926], [9.011, 7.497, 12.841], [5.364, 0.814, 12.511], [5.925, 10.01, 13.278], [3.262, 2.797, 5.663], [2.335, 5.307, 8.773], [6.35, 7.895, 10.286], [7.565, 10.382, 13.105], [9.402, 3.257, 11.277], [7.628, 5.285, 13.255], [0.245, 10.005, 6.262], [4.154, 2.766, 22.412], [0.519, 3.058, 18.929], [2.108, 0.248, 14.878], [1.712, 2.765, 22.472], [6.909, 1.093, 18.434], [2.862, 4.514, 22.047], [9.362, 8.014, 20.458], [1.895, 8.742, 15.072], [0.273, 6.264, 20.948], [9.402, 9.769, 22.408], [1.148, 8.0, 16.857], [0.981, 4.398, 16.805], [6.559, 6.295, 18.897], [10.26, 9.207, 15.195], [3.97, 2.165, 15.106], [9.402, 2.769, 22.411], [6.96, 2.766, 22.465], [2.861, 1.014, 22.046], [6.642, 1.017, 20.647], [1.961, 7.339, 13.803], [8.108, 4.516, 22.039], [10.246, 6.225, 16.949], [1.712, 9.763, 22.471], [0.275, 2.766, 20.942], [9.364, 1.023, 20.454], [2.095, 4.362, 18.471], [10.118, 9.807, 17.177], [5.872, 2.808, 18.936], [8.895, 7.738, 17.25], [5.362, 4.003, 13.797], [2.861, 8.013, 22.048], [3.193, 5.293, 15.361], [4.55, 6.268, 16.31], [5.523, 6.267, 20.938], [6.637, 4.517, 20.648], [8.108, 8.015, 22.04], [2.867, 2.694, 17.716], [2.2, 2.043, 15.836], [4.114, 1.017, 20.46], [5.81, 4.568, 16.775], [6.961, 6.267, 22.464], [4.154, 9.769, 22.418], [7.351, 8.137, 18.496], [4.113, 8.02, 20.461], [2.246, 8.03, 18.575], [8.111, 1.017, 22.038], [1.39, 1.015, 20.656], [0.277, 9.764, 20.941], [0.77, 6.257, 18.818], [7.048, 4.396, 18.316], [5.604, 9.84, 14.815], [5.524, 2.766, 20.939], [3.298, 6.241, 18.062], [5.73, 1.009, 16.889], [8.812, 4.922, 17.407], [1.388, 4.517, 20.661], [1.714, 6.264, 22.479], [4.157, 6.267, 22.415], [3.292, 9.654, 17.992], [6.962, 9.767, 22.466], [5.826, 6.465, 14.696], [3.686, 8.147, 15.901], [9.359, 4.522, 20.456], [4.11, 4.52, 20.458], [9.402, 6.266, 22.419], [8.322, 10.111, 17.979], [1.39, 8.011, 20.659], [4.945, 9.612, 16.74], [5.523, 9.767, 20.942], [1.602, 5.3, 14.217], [1.485, 3.104, 14.251], [6.639, 8.017, 20.649], [9.663, 1.051, 13.693], [5.732, 2.818, 15.486], [5.937, 9.688, 18.816], [9.446, 9.402, 13.457], [8.085, 2.555, 17.8], [3.801, 2.976, 13.363], [2.947, 0.995, 18.87], [1.085, 1.486, 12.89], [6.121, 7.958, 16.913], [7.282, 7.34, 15.487], [9.911, 5.585, 9.83], [0.656, 9.509, 18.846], [9.946, 3.006, 17.331], [0.247, 2.429, 11.381], [2.228, 5.272, 12.286], [10.413, 5.966, 15.011]]}, "run_times": ["melt and quench of 2 cells with the learned potential PET-MAD, 64 runs (160 atoms): 2,253 to 5,041 s each on 4 vCPUs (AMD EPYC, Intel Xeon).", "r²SCAN relaxation, 128 runs (160 atoms): 98 to 742 s each on 16 vCPUs (AMD EPYC, Intel Xeon).", "HSE06 single point, 4 runs (160 atoms): 437 to 565 s each on 16 vCPUs (AMD EPYC)."]}